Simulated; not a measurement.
{"formula": "SrAg2S2", "space_group": "I4_1/amd", "property": "large polarons", "method": {"name": "r²SCAN, by Fröhlich's model and Feynman's solution of it, from the band masses, the Born charges and the vibrations at Γ", "program": "dft", "known_error": "In our tests on six simple semiconductors and halides, the electrons' coupling lay within 20% of the value that follows from measurements in five (listed by Devreese, arXiv:cond-mat/0004497) and was half of it in CuCl (whose measured phonon we took from memory), and holes, edges of d or f bands and compounds of Pb, Bi or Po weren't tested."}, "notes": ["Masses are in electron masses, at the polar phonons' energy from each band edge, and α is the Fröhlich coupling. The model leaves out short-range forces, which can trap a carrier whatever its α.", "Here k is in the reciprocal vectors of the cell that is given.", "The remaining notes are on the crystal's structure and ground state.", "r²SCAN puts Cu's and Ag's filled d levels too high, so such a compound's gap is typically 0.6 to 1.1 eV too narrow, and can close."], "caution": "Some of these results are doubtful; see the notes after them.", "structure": {"origin_choice": 2, "cell": {"a": 6.1, "c": 12.837}, "sites": [["Ag", "8c", 0, 0, 0], ["Sr", "4b", 0, 0.25, 0.375], ["S", "8e", 0, 0.25, 0.1432]], "relaxed_in": "r²SCAN", "starting_structure": "a calculated one, made by putting other elements into a structure from the Materials Project or the Crystallography Open Database and relaxing it with the learned potential PET-OMat"}, "values": {"electron_frohlich_coupling": null, "electron_polaron_binding_meV": null, "electron_polaron_mass_m_e": null, "hole_frohlich_coupling": null, "hole_polaron_binding_meV": null, "hole_polaron_mass_m_e": null, "mean_longitudinal_polar_phonon_meV": null}, "ground_state": {"method": "r²SCAN", "program": "dft", "energy_above_hull_meV_per_atom": 5, "magnetic_order": "none"}, "notes_on_the_results": {"notes": ["A polar vibration is so soft that the coupling depends on small errors in the forces. The lowest polar one lies at 10 cm⁻¹, and its kinetic energy is 92% Ag. Adding (2.5 meV)² to the square of each vibration's energy changes the coupling by more than our limit of 8%.", "ε∞ is 5.73 and ε₀ is 12.1, and 1/ε∞ − 1/ε₀, as a mean over directions, is 0.0913. The longitudinal polar modes that screen most lie between 7 and 43 meV. One mean stands for them only roughly. Of all this, only ε∞ counts as a value.", "Electrons, at Γ: the conductivity mass is 0.31, and α uses ⟨√m⟩² = 0.32, over 2 bands. Summed over the polar modes, α is 1.43, and with a mean phonon of 20 meV the length √(ħ/2mω) is 24.6 Å. The polaron is bound by 28.9 meV, and its mass is 0.41. None of these numbers for the electrons counts as a value, since they rest on that soft vibration.", "Holes, at Γ: the conductivity mass is 0.66, and α uses ⟨√m⟩² = 0.79, over 2 bands. Summed over the polar modes, α is 2.22, and with a mean phonon of 20 meV the length √(ħ/2mω) is 15.6 Å. The polaron is bound by 45.7 meV, and its mass is 1.1. With the band's anisotropy, the coupling is taken to add to the polaron's mass as α = 2.64 would in a round band. The bands' mixing, which is left out, would make the polaron heavier. By direction and band, the masses run from about 0.20 to 2.8 or more, so one mass stands for them only roughly. Another valley at a point near k = (0.45, 0.45, 0), 0.08 eV further from the gap, is left out. None of these numbers for the holes counts as a value, since they rest on that soft vibration.", "The lowest vibration at Γ, at 10 cm⁻¹, is too near zero to tell whether the crystal would distort."]}, "run_times": {"this_property": ["r²SCAN DFPT Γ-point phonons, permittivity and Born charges with their ground state (10 atoms, 75 k-points, further k-points of its own for the field's response): 49 s on 16 vCPUs (Intel Xeon).", "r²SCAN DFPT Γ-point phonons with their ground state (10 atoms, 245 k-points): 56 s on 16 vCPUs (Intel Xeon).", "r²SCAN single point with band energies, 5 runs (10 atoms, 36 k-points): from 11 s (bands at 7 k-points) to 24 s (bands at 49 k-points) on 4 vCPUs (Intel Xeon), summing to 78 s.", "Together these used 33 vCPU-minutes."]}}